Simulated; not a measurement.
{"formula": "ZrFe6P4", "space_group": "P-6m2", "property": "phonon-limited electrical resistivity", "method": {"name": "An attempt at harmonic phonons and their coupling to each spin's electrons by linear response in PBEsol, without spin–orbit coupling", "program": "dft", "known_error": "It leaves out magnons and disorder of the spins, and in our tests it gave 0.24 to 0.79 times the measured resistivities of seven magnets that are ordered at 300 K, and Fe's current a polarisation of 21%, against 77% measured in a film (arXiv:2412.20531)."}, "notes": ["It's in PBEsol since we don't run r²SCAN's linear response on magnets.", "The remaining notes are on the crystal's structure and ground state.", "r²SCAN puts the magnetic metals Cr, Fe and Co too low in energy beside many of their compounds, so one that has been made can seem unstable, most of all where that element is among its competing phases.", "r²SCAN can give a metal moments that are too large, or that the real one lacks, and can choose the wrong order."], "caution": "The crystal's structure or ground state is in some doubt; see the notes after the results.", "values": {"resistivity_300K_microohm_cm": null}, "structure": {"cell": {"a": 6.533, "c": 3.547}, "sites": [["Zr", "1a", 0, 0, 0], ["Fe", "3j", 0.5407, 0.4593, 0], ["Fe", "3k", 0.2025, 0.7975, 0.5], ["P", "1c", "1/3", "2/3", 0], ["P", "3k", 0.8171, 0.1829, 0.5]], "relaxed_in": "r²SCAN", "starting_structure": "a guess, made by putting other elements into another crystal's structure, and relaxing or resizing it with learned potentials"}, "ground_state": {"method": "r²SCAN", "program": "dft", "energy_above_hull_meV_per_atom": 45, "magnetic_order": "antiferromagnetic"}, "notes_on_the_results": {"notes": ["No value is given. PBEsol loses its moments, so the response would be of another state than the ground state's. Either state may be the real one.", "The remaining notes are on the crystal's structure and ground state.", "In its magnetic order, a distortion shifts atoms by up to 0.03 Å, which is averaged out in the structure that is given."]}, "run_times": {"this_property": ["PBEsol single point (22 atoms, 48 k-points, spin-polarised): 33 s on 4 vCPUs (Intel Xeon).", "PBEsol single point (22 atoms, 448 k-points, spin-polarised): 23 s on 16 vCPUs (Intel Xeon).", "PBEsol relaxation, 2 runs (22 atoms): 8 s (448 k-points, 2 steps) and 35 s (144 k-points, spin-polarised, 8 steps) on 16 vCPUs.", "Together these used 20 vCPU-minutes."]}}